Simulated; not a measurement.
{"formula": "RaCuSi2O6", "space_group": "I4/mmm", "property": "altermagnetism and spin splitting", "method": {"name": "r²SCAN+U (U = 3 eV on Cu)", "program": "dft", "known_error": "Its classing of a given order agreed with a second analysis for all 137 antiferromagnets in our tests, so it is as sure as the calculated order and structure."}, "notes": ["These values belong to the calculated collinear order, which may well not be the real one, and another order would have others.", "The values leave out spin–orbit coupling.", "The remaining notes are on the crystal's structure and ground state.", "Nearly all the compounds of Ra from which the hull is built are copies of like elements' compounds, so a missing competing phase is likelier than usual.", "In our tests on ten oxides and oxychlorides of divalent Cu, the gap in r²SCAN with a U missed measured ones by 0.4 eV on average, and was from 1.0 too narrow to 0.4 too wide.", "r²SCAN+U can choose the wrong magnetic order, or give one to a crystal that really has none."], "values": {"is_altermagnet": false, "largest_spin_moment_within_a_sphere_μB": 0.7}, "structure": {"cell": {"a": 7.154, "c": 11.233}, "sites": [["Ra", "4d", 0, 0.5, 0.25], ["Cu", "4e", 0, 0, 0.3795], ["Si", "8h", 0.2257, 0.2257, 0], ["O", "8i", 0.263, 0, 0], ["O", "16m", 0.1915, 0.1915, 0.3778]], "relaxed_in": "r²SCAN+U (U = 3 eV on Cu)", "starting_structure": "a guess, made by putting other elements into another crystal's structure, with its cell estimated from like compounds, by learned potentials and a fit to DFT's volumes"}, "ground_state": {"method": "r²SCAN+U", "program": "dft", "energy_above_hull_meV_per_atom": 0, "magnetic_order": "antiferromagnetic"}, "notes_on_the_results": {"notes": ["In the calculated order, spins are opposed in all of the Cu–Cu pairs at 2.71 Å. The real crystal's pattern can be another.", "It isn't an altermagnet, since an inversion takes one spin's atoms to the other's, which makes the two spins' bands the same at every k-point. None of the orders that were searched is one."]}}